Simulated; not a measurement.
{"property": "formation energy and charge levels of a defect in a 2D semiconductor or insulator", "host": "monolayer antimonene (buckled honeycomb)", "formula": "Sb", "defect": "an adatom of Cu", "symbol": "Cu_ad", "series": ["Adatoms on monolayer antimonene, with what is put in changing", "Monolayers with Cu as an adatom, with the host changing"], "method": "Plane-wave PAW DFT in our DFT code, on a free-standing monolayer that repeats only in its plane, with no symmetry and no vibrations. r²SCAN+rVV10 made 94 rough relaxations in a cell of 24 sites at one k-point, from different sites, remade bonds, random moves and net spins, and from the lowest neutral shapes among 120 relaxations in a learned potential. The search had no starts from the learned potential PET-MAD. In 3,051 other cases its starts gave a neutral form over 0.1 eV (4% of a typical gap) below the other first starts' in 1.0%, and such a form of another defect in 2.4%. That test covered only neutral states. r²SCAN+rVV10 relaxed the lowest few at each charge in the main cell of 72 sites at Γ, and HSE06, which has no dispersion here, relaxed the lowest few of those, and each charge's shape at the next. r²SCAN+rVV10 also tried HSE06's lowest. rev-vdW-DF2 relaxed only r²SCAN+rVV10's lowest, or failing that HSE06's. Each of these three functionals has its own lattice, which is held. Forces were brought under 0.025 eV/Å. The charges from −2 to +2 were tried. The screened hybrid is a single point on HSE06's structure. It is r²SCAN with a share of exact exchange that follows the sheet's calculated screening, from 7% at short range to 100% at long range. Spin–orbit coupling is only in the values that name it, which are single points with any moment along the normal. Each listed charge's lowest state in the main cell was tested by our DFT code's search for lower electronic states. A charged cell is corrected to a lone defect by our own form of the dielectric-slab correction (after Komsa and others, Phys. Rev. X 4, 031044), with r²SCAN+rVV10's static polarisabilities and the far atoms' potentials.", "lab_check_and_known_error": "This kind missed its lab check for levels, sites and ionisation energies, and passed it for the type of doping. The levels were measured by tunnelling in Mo and W dichalcogenides on substrates, while these sheets are free, and are themselves uncertain by 0.1 to 0.35 eV. With spin–orbit shifts added, HSE06's one-electron levels missed 21 measured depths by 0.30 eV on average (14% of the gap, against a mark of 10%), mostly by being shallower, and ordered 87% of clearly different pairs rightly. Its charge transition levels missed 12 by 0.29 eV (15%), the screened hybrid's by 0.27 (14%), and both ordered only 55% rightly. HSE06 had the measured type of doping in 24 of 26 cases, and the site, shape or spin in 10 of 14, some of them measured on thicker crystals, and two hosts' ionisation energies missed by 3% on average. Before doubtful measurements were set aside those were 25 of 29, 10 of 15 and, for three hosts, 6%. No formation energy was checked against a measurement. In r²SCAN+rVV10, and mostly in Mo and W dichalcogenides, a cell about twice as large moved formation energies and levels by 0.02 eV on average (under 1% of the mean energy or gap), though a shallow carrier's can move by 0.2. In that functional VASP repeated 49 formation energies to 0.02 eV on average (0.7% of their mean size), and 99 levels to under 0.01 eV (0.3% of the gap). In 59 cases from across this kind, a search with three times the starts found an HSE06 state that was over 0.1 eV lower (4% of a typical gap) at 10 of 195 charges, by up to 0.85 eV, though at none in a Mo or W dichalcogenide.", "definitions": "A defect counts as named while its guests stay near their sites and no other atom leaves its own by most of a bond. Other defects of the same atoms, such as swaps, weren't searched in full. Charge transition levels are thermodynamic, between the lowest shapes and spins found at each charge, and include the weakly screened energy of charging a sheet in vacuum. Of the band gaps, only the screened hybrid's and G₀W₀'s have that energy too, so a level just beyond another method's edge (a negative depth) can be inside a free sheet's gap. The screened hybrid's depths can be a few tenths of an eV too large, as its gap is mostly wider than G₀W₀'s and lacks spin–orbit coupling. A substrate or a dielectric would narrow the gap, and make donors and acceptors shallower. A carrier spreads over the cell if its mean weight on the outer half of the atoms is over 60% of that on all. A charge that is only such a carrier isn't counted, and a method that doesn't hold a charge has no value for its levels. A defect that is positive at mid-gap acts as a donor, and one that is negative as an acceptor, while a neutral one may still be a deep trap. There two charges are given where a level lies within 0.1 eV, and a neutral defect's spread carrier counts as given up. The screening length is 2π times the in-plane polarisability. One-electron levels are Kohn–Sham eigenvalues above that method's valence band, aligned by the far atoms with no charge correction. They're among the ten bands on either side of the last filled one, less those that spread over the cell. Without spin or spin–orbit coupling each holds two electrons. HSE06's solid reservoirs have r²SCAN+rVV10's cells, which are scaled to its own minimum unless they hold layers, chains or molecules. In a limit that is rich in one of the host's elements, the monolayer sets the other's, and no further compound is considered. A method in which the monolayer is unstable against its elements has no such limits. Heights count from the bent sheet, and nearest atoms are in Å from the defect's middle, with z along the normal. Moments are Hirshfeld's. A small v is a vacancy.", "notes": ["Cu_ad(+1) is counted, in r²SCAN+rVV10 and the runs that start from it, with another shape. There: One Cu lies in the sheet's middle plane, in a hollow, with 6 Sb at 2.63 Å. The sheet bends by 0.2 Å across the cell.", "Cu_ad(+1) bends or strains the whole cell, so its energy depends on the cell's size.", "Cu_ad(-1) is counted, in r²SCAN+rVV10 and the runs that start from it, with another shape. There: One Cu lies 0.35 Å from the sheet's middle plane, in a hollow, with 4 Sb at 2.47 (×2) and 2.69 (×2) Å. Of the host's atoms, these have drawn apart: Sb–Sb from 2.86 to 4.85 Å. The sheet bends by 0.6 Å across the cell.", "Cu_ad(-1) bends or strains the whole cell, so its energy depends on the cell's size.", "Cu_ad(-1) ended with another shape in rev-vdW-DF2 than it started with.", "At the charge +2, r²SCAN+rVV10 didn't hold a further hole at the defect.", "At the charge -2, r²SCAN+rVV10 didn't hold a further electron at the defect."], "host_values": {"lattice_constants_Å": {"HSE06": [4.08], "r²SCAN+rVV10": [4.071], "rev-vdW-DF2": [4.098]}, "bonds_in_HSE06_Å": {"Sb–Sb": [2.85]}, "band_gap_eV": {"HSE06": 1.8, "screened hybrid": 2.53, "r²SCAN+rVV10": 1.5, "rev-vdW-DF2": 1.22, "r²SCAN+rVV10 with spin–orbit coupling": 1.23, "G₀W₀ from r²SCAN, on HSE06's structure": 2.48}, "valence_band_from_the_vacuum_eV": {"HSE06": -5.24, "screened hybrid": -5.63, "r²SCAN+rVV10": -5.07, "rev-vdW-DF2": -4.96, "r²SCAN+rVV10 with spin–orbit coupling": -4.8}, "static_screening_length_in_r²SCAN+rVV10_Å": 31.1}, "states": [{"charge": 1, "method": "HSE06", "net_spin_μB": 0, "structure": "One Cu lies 0.97 Å beyond the sheet's outer plane of atoms, in line with a site of Sb on the sheet's far side along the normal, with 4 Sb at 2.57 (×3) and 3.12 Å. The sheet bends by 0.8 Å across the cell.", "Bader_charges_e": ["Cu +0.14"], "charge_correction_eV": 0.62, "nearest_atoms": ["Cu 0.00 0.00 1.09", "Sb 1.93 1.11 -0.20", "Sb -1.93 1.11 -0.20", "Sb 0.00 -2.23 -0.20", "Sb 0.00 0.00 -2.03"], "next_states_found": [{"higher_by_eV": {"HSE06": 0.07}, "net_spin_μB": 0, "structure": "One Cu lies in the sheet's middle plane, in a hollow, with 6 Sb at 2.65 Å. The sheet bends by 0.2 Å across the cell."}, {"higher_by_eV": {"HSE06": 0.93}, "net_spin_μB": 2, "structure": "One Cu lies 0.33 Å beyond the sheet's outer plane of atoms, in a hollow, with 4 Sb at 2.52 and 2.60 (×3) Å. Of the host's atoms, these have drawn apart: Sb–Sb from 2.85 to 4.32 Å. The sheet bends by 0.2 Å across the cell."}]}, {"charge": 0, "method": "HSE06", "net_spin_μB": 1, "structure": "One Cu lies 0.20 Å beyond the sheet's outer plane of atoms, in a hollow, with 4 Sb at 2.49, 2.58 and 2.65 (×2) Å. Of the host's atoms, these have drawn apart: Sb–Sb from 2.85 to 4.55 Å. The sheet bends by 0.4 Å across the cell.", "largest_moments_μB": ["Sb 0.56", "Cu 0.08", "Sb 0.07", "Sb 0.06", "Sb 0.06"], "Bader_charges_e": ["Cu -0.03"], "nearest_atoms": ["Cu 0.00 0.00 1.15", "Sb -2.07 1.20 1.85", "Sb 0.82 -0.48 -1.25", "Sb 2.43 0.96 0.70", "Sb 0.39 -2.59 0.70", "Sb -3.60 -0.12 -0.17", "Sb -1.70 3.17 -0.18"], "next_states_found": [{"higher_by_eV": {"HSE06": 0.17}, "net_spin_μB": 1, "structure": "One Cu lies in the sheet's middle plane, in a hollow, with 6 Sb at 2.57 (×2), 2.73 (×2) and 2.81 (×2) Å. Of the host's atoms, these have drawn apart: Sb–Sb from 2.85 to 3.91 Å. The sheet bends by 0.3 Å across the cell."}, {"higher_by_eV": {"HSE06": 0.23}, "net_spin_μB": 1, "structure": "One Cu lies 1.11 Å beyond the sheet's outer plane of atoms, in line with a site of Sb on the sheet's far side along the normal, with 4 Sb at 2.61 (×3) and 3.08 Å. The sheet bends by 0.5 Å across the cell."}]}, {"charge": -1, "method": "HSE06", "net_spin_μB": 0, "structure": "One Cu lies in the sheet's middle plane, bridging two atoms, with 6 Sb at 2.48 (×2) and 3.02 (×4) Å. Of the host's atoms, these have drawn apart: Sb–Sb from 2.85 to 4.96 Å. The sheet bends by 0.8 Å across the cell.", "Bader_charges_e": ["Cu -0.05"], "charge_correction_eV": 0.62, "nearest_atoms": ["Cu 0.00 0.00 0.02", "Sb 1.39 -0.80 -1.87", "Sb -1.41 0.81 1.89", "Sb 2.98 0.43 0.15", "Sb 1.12 -2.80 0.15", "Sb -1.13 2.80 -0.14", "Sb -2.99 -0.43 -0.14", "Sb 2.94 3.05 -0.98", "Sb 1.16 4.08 1.00", "Sb -2.95 -3.04 1.00", "Sb -1.17 -4.07 -0.99"]}], "lowest_neutral_shapes_of_the_search": [{"method": "r²SCAN+rVV10, roughly, in the small cell", "above_the_lowest_eV": 0.0, "net_spin_μB": 1, "structure": "One Cu lies 0.08 Å beyond the sheet's outer plane of atoms, in a hollow, with 4 Sb at 2.47, 2.52 and 2.59 (×2) Å. Of the host's atoms, these have drawn apart: Sb–Sb from 2.86 to 4.50 Å. The sheet bends by 0.2 Å across the cell."}, {"method": "r²SCAN+rVV10, roughly, in the small cell", "above_the_lowest_eV": 0.15, "net_spin_μB": 1, "structure": "One Cu lies in the sheet's middle plane, in a hollow, with 6 Sb at 2.56 (×2), 2.67 (×2) and 2.75 (×2) Å. Of the host's atoms, these have drawn apart: Sb–Sb from 2.86 to 3.82 Å."}, {"method": "r²SCAN+rVV10, roughly, in the small cell", "above_the_lowest_eV": 0.16, "net_spin_μB": 1, "structure": "One Cu lies 0.09 Å from the sheet's middle plane, with 6 Sb at 2.49 (×2), 2.83 (×2) and 2.93 (×2) Å. Of the host's atoms, these have drawn apart: Sb–Sb from 2.86 to 4.97 Å. The sheet bends by 0.3 Å across the cell."}, {"method": "r²SCAN+rVV10, roughly, in the small cell", "above_the_lowest_eV": 0.22, "net_spin_μB": 1, "structure": "One Cu lies 0.64 Å from the sheet's middle plane, in a hollow, with 6 Sb at 2.53 (×3), 2.73 (×2) and 2.79 Å."}], "run_times": ["r²SCAN+rVV10 single point in our DFT code (24 atoms): 11 s on 4 vCPUs (AMD EPYC).", "r²SCAN+rVV10 rough relaxations of the search, up to eight in turn, in our DFT code, 18 runs (25 atoms): 74 to 3,094 s each on 4 vCPUs (AMD EPYC 9755).", "relaxations with a learned potential, and not DFT (25 atoms): 6 s on one shared H100.", "r²SCAN+rVV10 single point in our DFT code, 5 runs (72 to 73 atoms): 31 to 169 s each on 16 vCPUs (AMD EPYC, AMD EPYC 9755).", "r²SCAN+rVV10 relaxation in our DFT code, 13 runs (73 atoms): 148 to 1,328 s each on 16 vCPUs (AMD EPYC 9755).", "HSE06 single point in our DFT code (72 atoms): 15 s on one H200.", "HSE06 relaxation in our DFT code, 10 runs (73 atoms): 12 to 45 s each on one H100.", "HSE06 search for a lower electronic state in our DFT code, 4 runs (73 atoms): 36 to 43 s each on one H100.", "r²SCAN+rVV10 search for a lower electronic state in our DFT code, 4 runs (73 atoms): 328 to 778 s each on 16 vCPUs (AMD EPYC 9755, Intel Xeon Platinum 8488C).", "screened hybrid single point in our DFT code (72 atoms): 30 s on one H200.", "screened hybrid single point with a search for a lower electronic state in our DFT code, 3 runs (73 atoms): 45 to 116 s each on one H100.", "rev-vdW-DF2 single point in our DFT code (72 atoms): 29 s on 16 vCPUs (AMD EPYC).", "rev-vdW-DF2 relaxation with a search for a lower electronic state in our DFT code, 3 runs (73 atoms): 163 to 374 s each on 16 vCPUs (AMD EPYC 9755).", "r²SCAN+rVV10 spin–orbit single point in our DFT code (72 atoms): 15 s on one H200.", "r²SCAN+rVV10 spin–orbit single point with a search for a lower electronic state in our DFT code, 3 runs (73 atoms): 19 to 27 s each on one H100."]}